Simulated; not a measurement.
{"formula": "Ba3PtO6", "space_group": "C2/m", "property": "band gap", "method": {"name": "HSE06, without phonons or spin–orbit coupling", "program": "dft", "known_error": "In our one test on a magnet of a 4d or 5d metal HSE06's gap was about 2 eV wider than the measured one, and in 44 magnetic insulators of 3d metals it missed by 0.7 eV on average."}, "notes": ["HSE06 with spin–orbit coupling isn't set up here for magnets.", "Spin–orbit coupling, which is left out, may change this gap.", "Coordinates of k are in the reciprocal axes of the conventional cell.", "The remaining notes are on the crystal's structure and ground state.", "The ground state's two gaps alone don't show whether spin–orbit coupling has inverted the bands.", "Without a U, r²SCAN can turn an insulating oxide or halide with moments into a metal.", "The magnetic orders were compared without spin–orbit coupling, which is strong on Pt, and can change which is lowest.", "r²SCAN can give a metal moments that are too large, or that the real one lacks, and can choose the wrong order."], "caution": "Some of these results are doubtful; see the notes after them.", "values": {"band_gap_eV": 0.49, "gap_type": "direct", "valence_top_at": "zone-boundary point k = (0.5, 0.5, −0.5)", "conduction_bottom_at": "zone-boundary point k = (0.5, 0.5, −0.5)", "least_direct_gap_eV": 0.49, "band_gap_with_spin_orbit_eV": null, "sizes_of_the_largest_moments_within_atomic_spheres_μB": {"Pt": 0.71, "O": 0.22}}, "structure": {"cell": {"a": 10.468, "b": 6.074, "c": 6.35, "beta": 123.38}, "sites": [["Ba", "2a", 0, 0, 0], ["Ba", "4i", 0.2395, 0, 0.7247], ["Pt", "2d", 0, 0.5, 0.5], ["O", "4i", 0.2915, 0, 0.2058], ["O", "8j", 0.0535, 0.2724, 0.3421]], "relaxed_in": "r²SCAN", "starting_structure": "a calculated one from the Alexandria database"}, "ground_state": {"method": "r²SCAN", "program": "dft", "energy_above_hull_meV_per_atom": 61, "band_gap_eV": 0.0, "band_gap_with_spin_orbit_eV": 0.1, "magnetic_order": "ferromagnetic"}, "notes_on_the_results": {"notes": ["Both edges belong to the minority spin.", "The valence bands are as high at a point near k = (0.33, 0.43, −0.4), to within 0.01 eV.", "HSE06 can hold up moments and open a false gap in a compound of a 4d or 5d metal that is really a metal, as many ruthenates and molybdates are.", "The remaining notes are on the crystal's structure and ground state.", "The crystal's relaxation began in space group P2_1/c with 20 atoms in the primitive cell, and ended within 0.03 Å of the higher symmetry of space group C2/m.", "By the formula's charges, its Pt has four 5d electrons, and in an octahedron spin–orbit coupling usually leaves such an ion with no moment (J = 0). So the real crystal may well have no moments on Pt, and no order of them. In our tests K₂OsBr₆ and Ba₂YIrO₆ kept their moments even with the coupling, though both are really non-magnetic (Warzanowski et al., doi:10.1103/PhysRevB.108.125120, 2023; and Hammerath et al., arXiv:1707.06027, 2017)."]}, "run_times": {"this_property": ["HSE06 single point with band energies, 2 runs (10 atoms, 105 k-points, spin-polarised): 67 s (bands at 8 k-points) and 1.8 min (bands at 15 k-points) on 16 vCPUs.", "PBEsol+U single point, 6 runs (10 atoms, 16 k-points, spin-polarised): 6 to 15 s each on 4 vCPUs, summing to 51 s.", "PBEsol+U search for the lowest filling of the orbitals (10 atoms, 16 k-points, spin-polarised, light settings): 54 s on 4 vCPUs (Intel Xeon Platinum 8259CL).", "HSE06 single point with band energies (10 atoms, 105 k-points, bands at 15 k-points, spin-polarised): 13 min on 16 vCPUs (Intel Xeon).", "Together these used 4.3 vCPU-hours."]}}